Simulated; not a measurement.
{"series": "dissociative adsorption, as the face changes (reaction: H₂Se(g) → SeH* + H*; crystal: Si; cover of the other sites: H)", "what_changes": "the face", "about": "These values are gathered from the members' own records, and the series may have further members that aren't given here. A pair of members is compared in the methods that have both. The methods disagree on it if two put it in opposite orders, each by more than any stated margin, and it's otherwise too close to tell if one is within that margin. Signs are counted likewise. A percentage is null where the mean size is within the margin. Agreement between methods doesn't show that they're right.", "quantities": [{"quantity": "the barrier from the lowest earlier minimum on the surface to the saddle, in eV", "methods_and_checks": [{"for": ["(001)-2×1 with rebonded SB steps, at two neighbouring rebonded atoms at a step's foot (bare Si and bare Si)"], "about": "Plane-wave PAW DFT on slabs in the DFT code, with no zero-point terms. A learned potential proposed the structures, r²SCAN+rVV10 converged them, and any other method is a single point on those. This sort of step missed our check against measurements. Against 3 measured activation energies of hydrides' and HCl's sticking on Si(001) and Ge(001), with zero-point terms added and the lowest of our mechanisms for each, r²SCAN+rVV10 was off by 0.33 eV on average (98% of their mean size), and too low in each. On the same structures the error was 0.26 eV (77%) in HSE06-D3(BJ), 0.21 eV (62%) in rev-vdW-DF2, 0.19 eV (57%) in RPBE. An apparent activation energy of sticking is only a rough measure of the saddle's energy from the gas. RPBE has no dispersion term, so can put a state that dispersion binds, as it does a large adsorbed molecule, far too high. The methods' agreement is therefore also counted without it."}, {"for": ["(001)-2×1, at the two atoms of one dimer (bare Si and bare Si)", "(110), at two bonded surface atoms (bare Si and bare Si)"], "about": "Plane-wave PAW DFT on slabs in the DFT code, with no zero-point terms. A learned potential proposed the structures, r²SCAN+rVV10 converged them, and any other method is a single point on those. This sort of step missed our check against measurements. Against 3 measured activation energies of hydrides' and HCl's sticking on Si(001) and Ge(001), with zero-point terms added and the lowest of our mechanisms for each, r²SCAN+rVV10 was off by 0.33 eV on average (98% of their mean size), and too low in each. On the same structures the error was 0.26 eV (77%) in HSE06-D3(BJ), 0.21 eV (62%) in rev-vdW-DF2, 0.19 eV (57%) in RPBE. An apparent activation energy of sticking is only a rough measure of the saddle's energy from the gas. RPBE has no dispersion term, so can put a state that dispersion binds, as it does a large adsorbed molecule, far too high. The methods' agreement is therefore also counted without it. A value “on a cluster” is a hybrid's on the slab, corrected to the named method on a cluster that is cut from it, and so isn't independent of that hybrid's."}], "members": [{"member": "(001)-2×1 with rebonded SB steps, at two neighbouring rebonded atoms at a step's foot (bare Si and bare Si)", "r²SCAN+rVV10": 0.05, "HSE06-D3(BJ)": 0.06, "rev-vdW-DF2": -0.04, "RPBE": -0.08}, {"member": "(001)-2×1, at the two atoms of one dimer (bare Si and bare Si)", "note": "A path with no barrier was found."}, {"member": "(110), at two bonded surface atoms (bare Si and bare Si)", "r²SCAN+rVV10": 0.05, "CCSD(T) on a cluster": 0.13, "HSE06-D3(BJ)": 0.07, "rev-vdW-DF2": 0.06, "RPBE": 0.04, "ωB97M-V on a cluster": 0.17}], "agreement": {"margin": 0.03, "all methods but RPBE and CCSD(T) on a cluster and ωB97M-V on a cluster": {"on_each_member's_sign": {"agree": 1, "disagree": 1}, "on_each_pair's_order": {"agree": 0, "disagree": 0, "too_close_to_tell": 1}}, "all methods": {"on_each_member's_sign": {"agree": 1, "disagree": 1}, "on_each_pair's_order": {"agree": 0, "disagree": 0, "too_close_to_tell": 1}}, "HSE06-D3(BJ) against r²SCAN+rVV10": {"on_each_member's_sign": {"agree": 2, "disagree": 0}, "on_each_pair's_order": {"agree": 0, "disagree": 0, "too_close_to_tell": 1}, "mean_difference": 0.015, "mean_absolute_difference_as_percent_of_the_mean_size": 30.0, "mean_absolute_difference_in_changes_between_members_as_percent_of_their_mean_size": null}, "rev-vdW-DF2 against r²SCAN+rVV10": {"on_each_member's_sign": {"agree": 1, "disagree": 1}, "on_each_pair's_order": {"agree": 0, "disagree": 0, "too_close_to_tell": 1}, "mean_difference": -0.04, "mean_absolute_difference_as_percent_of_the_mean_size": 100.0, "mean_absolute_difference_in_changes_between_members_as_percent_of_their_mean_size": null}, "RPBE against r²SCAN+rVV10": {"on_each_member's_sign": {"agree": 1, "disagree": 1}, "on_each_pair's_order": {"agree": 0, "disagree": 0, "too_close_to_tell": 1}, "mean_difference": -0.07, "mean_absolute_difference_as_percent_of_the_mean_size": 140.0, "mean_absolute_difference_in_changes_between_members_as_percent_of_their_mean_size": null}}}, {"quantity": "the largest rise on the whole way from the reactants to the products, any desorption included, in eV", "methods_and_checks": [{"for": ["(001)-2×1 with rebonded SB steps, at two neighbouring rebonded atoms at a step's foot (bare Si and bare Si)"], "about": "Plane-wave PAW DFT on slabs in the DFT code, with no zero-point terms. A learned potential proposed the structures, r²SCAN+rVV10 converged them, and any other method is a single point on those. This sort of step missed our check against measurements. Against 3 measured activation energies of hydrides' and HCl's sticking on Si(001) and Ge(001), with zero-point terms added and the lowest of our mechanisms for each, r²SCAN+rVV10 was off by 0.33 eV on average (98% of their mean size), and too low in each. On the same structures the error was 0.26 eV (77%) in HSE06-D3(BJ), 0.21 eV (62%) in rev-vdW-DF2, 0.19 eV (57%) in RPBE. An apparent activation energy of sticking is only a rough measure of the saddle's energy from the gas. RPBE has no dispersion term, so can put a state that dispersion binds, as it does a large adsorbed molecule, far too high. The methods' agreement is therefore also counted without it."}, {"for": ["(001)-2×1, at the two atoms of one dimer (bare Si and bare Si)", "(110), at two bonded surface atoms (bare Si and bare Si)"], "about": "Plane-wave PAW DFT on slabs in the DFT code, with no zero-point terms. A learned potential proposed the structures, r²SCAN+rVV10 converged them, and any other method is a single point on those. This sort of step missed our check against measurements. Against 3 measured activation energies of hydrides' and HCl's sticking on Si(001) and Ge(001), with zero-point terms added and the lowest of our mechanisms for each, r²SCAN+rVV10 was off by 0.33 eV on average (98% of their mean size), and too low in each. On the same structures the error was 0.26 eV (77%) in HSE06-D3(BJ), 0.21 eV (62%) in rev-vdW-DF2, 0.19 eV (57%) in RPBE. An apparent activation energy of sticking is only a rough measure of the saddle's energy from the gas. RPBE has no dispersion term, so can put a state that dispersion binds, as it does a large adsorbed molecule, far too high. The methods' agreement is therefore also counted without it. A value “on a cluster” is a hybrid's on the slab, corrected to the named method on a cluster that is cut from it, and so isn't independent of that hybrid's."}], "members": [{"member": "(001)-2×1 with rebonded SB steps, at two neighbouring rebonded atoms at a step's foot (bare Si and bare Si)", "r²SCAN+rVV10": 0.05, "HSE06-D3(BJ)": 0.06, "rev-vdW-DF2": 0.0, "RPBE": 0.07}, {"member": "(001)-2×1, at the two atoms of one dimer (bare Si and bare Si)", "note": "A path with no barrier was found. The rise from the adsorbed complex is unknown."}, {"member": "(110), at two bonded surface atoms (bare Si and bare Si)", "r²SCAN+rVV10": 0.05, "CCSD(T) on a cluster": 0.13, "HSE06-D3(BJ)": 0.07, "rev-vdW-DF2": 0.06, "RPBE": 0.04, "ωB97M-V on a cluster": 0.17}], "agreement": {"margin": 0.03, "all methods but RPBE and CCSD(T) on a cluster and ωB97M-V on a cluster": {"on_each_member's_sign": {"agree": 1, "disagree": 0, "too_close_to_tell": 1}, "on_each_pair's_order": {"agree": 0, "disagree": 0, "too_close_to_tell": 1}}, "all methods": {"on_each_member's_sign": {"agree": 1, "disagree": 0, "too_close_to_tell": 1}, "on_each_pair's_order": {"agree": 0, "disagree": 0, "too_close_to_tell": 1}}, "HSE06-D3(BJ) against r²SCAN+rVV10": {"on_each_member's_sign": {"agree": 2, "disagree": 0}, "on_each_pair's_order": {"agree": 0, "disagree": 0, "too_close_to_tell": 1}, "mean_difference": 0.015, "mean_absolute_difference_as_percent_of_the_mean_size": 30.0, "mean_absolute_difference_in_changes_between_members_as_percent_of_their_mean_size": null}, "rev-vdW-DF2 against r²SCAN+rVV10": {"on_each_member's_sign": {"agree": 1, "disagree": 0, "too_close_to_tell": 1}, "on_each_pair's_order": {"agree": 0, "disagree": 0, "too_close_to_tell": 1}, "mean_difference": -0.02, "mean_absolute_difference_as_percent_of_the_mean_size": 60.0, "mean_absolute_difference_in_changes_between_members_as_percent_of_their_mean_size": null}, "RPBE against r²SCAN+rVV10": {"on_each_member's_sign": {"agree": 2, "disagree": 0}, "on_each_pair's_order": {"agree": 0, "disagree": 0, "too_close_to_tell": 1}, "mean_difference": 0.005, "mean_absolute_difference_as_percent_of_the_mean_size": 30.0, "mean_absolute_difference_in_changes_between_members_as_percent_of_their_mean_size": null}}}, {"quantity": "the saddle's energy from the gas, in eV", "methods_and_checks": [{"for": ["(001)-2×1 with rebonded SB steps, at two neighbouring rebonded atoms at a step's foot (bare Si and bare Si)"], "about": "Plane-wave PAW DFT on slabs in the DFT code, with no zero-point terms. A learned potential proposed the structures, r²SCAN+rVV10 converged them, and any other method is a single point on those. This sort of step missed our check against measurements. Against 3 measured activation energies of hydrides' and HCl's sticking on Si(001) and Ge(001), with zero-point terms added and the lowest of our mechanisms for each, r²SCAN+rVV10 was off by 0.33 eV on average (98% of their mean size), and too low in each. On the same structures the error was 0.26 eV (77%) in HSE06-D3(BJ), 0.21 eV (62%) in rev-vdW-DF2, 0.19 eV (57%) in RPBE. An apparent activation energy of sticking is only a rough measure of the saddle's energy from the gas. RPBE has no dispersion term, so can put a state that dispersion binds, as it does a large adsorbed molecule, far too high. The methods' agreement is therefore also counted without it."}, {"for": ["(001)-2×1, at the two atoms of one dimer (bare Si and bare Si)", "(110), at two bonded surface atoms (bare Si and bare Si)"], "about": "Plane-wave PAW DFT on slabs in the DFT code, with no zero-point terms. A learned potential proposed the structures, r²SCAN+rVV10 converged them, and any other method is a single point on those. This sort of step missed our check against measurements. Against 3 measured activation energies of hydrides' and HCl's sticking on Si(001) and Ge(001), with zero-point terms added and the lowest of our mechanisms for each, r²SCAN+rVV10 was off by 0.33 eV on average (98% of their mean size), and too low in each. On the same structures the error was 0.26 eV (77%) in HSE06-D3(BJ), 0.21 eV (62%) in rev-vdW-DF2, 0.19 eV (57%) in RPBE. An apparent activation energy of sticking is only a rough measure of the saddle's energy from the gas. RPBE has no dispersion term, so can put a state that dispersion binds, as it does a large adsorbed molecule, far too high. The methods' agreement is therefore also counted without it. A value “on a cluster” is a hybrid's on the slab, corrected to the named method on a cluster that is cut from it, and so isn't independent of that hybrid's."}], "members": [{"member": "(001)-2×1 with rebonded SB steps, at two neighbouring rebonded atoms at a step's foot (bare Si and bare Si)", "r²SCAN+rVV10": -0.25, "HSE06-D3(BJ)": -0.35, "rev-vdW-DF2": -0.35, "RPBE": -0.01}, {"member": "(001)-2×1, at the two atoms of one dimer (bare Si and bare Si)", "note": "A path with no barrier was found."}, {"member": "(110), at two bonded surface atoms (bare Si and bare Si)", "r²SCAN+rVV10": -0.8, "CCSD(T) on a cluster": -0.68, "HSE06-D3(BJ)": -0.9, "rev-vdW-DF2": -0.73, "RPBE": -0.21, "ωB97M-V on a cluster": -0.7}], "agreement": {"margin": 0.03, "all methods but RPBE and CCSD(T) on a cluster and ωB97M-V on a cluster": {"on_each_member's_sign": {"agree": 2, "disagree": 0}, "on_each_pair's_order": {"agree": 1, "disagree": 0}}, "all methods": {"on_each_member's_sign": {"agree": 1, "disagree": 0, "too_close_to_tell": 1}, "on_each_pair's_order": {"agree": 1, "disagree": 0}}, "HSE06-D3(BJ) against r²SCAN+rVV10": {"on_each_member's_sign": {"agree": 2, "disagree": 0}, "on_each_pair's_order": {"agree": 1, "disagree": 0}, "mean_difference": -0.1, "mean_absolute_difference_as_percent_of_the_mean_size": 19.0, "mean_absolute_difference_in_changes_between_members_as_percent_of_their_mean_size": 0.0}, "rev-vdW-DF2 against r²SCAN+rVV10": {"on_each_member's_sign": {"agree": 2, "disagree": 0}, "on_each_pair's_order": {"agree": 1, "disagree": 0}, "mean_difference": -0.015, "mean_absolute_difference_as_percent_of_the_mean_size": 16.2, "mean_absolute_difference_in_changes_between_members_as_percent_of_their_mean_size": 30.9}, "RPBE against r²SCAN+rVV10": {"on_each_member's_sign": {"agree": 1, "disagree": 0, "too_close_to_tell": 1}, "on_each_pair's_order": {"agree": 1, "disagree": 0}, "mean_difference": 0.415, "mean_absolute_difference_as_percent_of_the_mean_size": 79.0, "mean_absolute_difference_in_changes_between_members_as_percent_of_their_mean_size": 63.6}}}, {"quantity": "the adsorption energy, in eV", "methods_and_checks": [{"for": ["(001)-2×1 with rebonded SB steps, at two neighbouring rebonded atoms at a step's foot (bare Si and bare Si)"], "about": "Plane-wave PAW DFT on slabs in the DFT code, with no zero-point terms. A learned potential proposed the structures, r²SCAN+rVV10 converged them, and any other method is a single point on those. This sort of step missed our check against measurements. Against 3 measured activation energies of hydrides' and HCl's sticking on Si(001) and Ge(001), with zero-point terms added and the lowest of our mechanisms for each, r²SCAN+rVV10 was off by 0.33 eV on average (98% of their mean size), and too low in each. On the same structures the error was 0.26 eV (77%) in HSE06-D3(BJ), 0.21 eV (62%) in rev-vdW-DF2, 0.19 eV (57%) in RPBE. An apparent activation energy of sticking is only a rough measure of the saddle's energy from the gas. RPBE has no dispersion term, so can put a state that dispersion binds, as it does a large adsorbed molecule, far too high. The methods' agreement is therefore also counted without it."}, {"for": ["(001)-2×1, at the two atoms of one dimer (bare Si and bare Si)", "(110), at two bonded surface atoms (bare Si and bare Si)"], "about": "Plane-wave PAW DFT on slabs in the DFT code, with no zero-point terms. A learned potential proposed the structures, r²SCAN+rVV10 converged them, and any other method is a single point on those. This sort of step missed our check against measurements. Against 3 measured activation energies of hydrides' and HCl's sticking on Si(001) and Ge(001), with zero-point terms added and the lowest of our mechanisms for each, r²SCAN+rVV10 was off by 0.33 eV on average (98% of their mean size), and too low in each. On the same structures the error was 0.26 eV (77%) in HSE06-D3(BJ), 0.21 eV (62%) in rev-vdW-DF2, 0.19 eV (57%) in RPBE. An apparent activation energy of sticking is only a rough measure of the saddle's energy from the gas. RPBE has no dispersion term, so can put a state that dispersion binds, as it does a large adsorbed molecule, far too high. The methods' agreement is therefore also counted without it. A value “on a cluster” is a hybrid's on the slab, corrected to the named method on a cluster that is cut from it, and so isn't independent of that hybrid's."}], "members": [{"member": "(001)-2×1 with rebonded SB steps, at two neighbouring rebonded atoms at a step's foot (bare Si and bare Si)", "r²SCAN+rVV10": -0.3, "HSE06-D3(BJ)": -0.41, "rev-vdW-DF2": -0.32, "RPBE": 0.07}, {"member": "(001)-2×1, at the two atoms of one dimer (bare Si and bare Si)", "r²SCAN+rVV10": -0.79, "CCSD(T) on a cluster": -0.74, "HSE06-D3(BJ)": -0.92, "rev-vdW-DF2": -0.75, "RPBE": -0.34, "ωB97M-V on a cluster": -0.85}, {"member": "(110), at two bonded surface atoms (bare Si and bare Si)", "r²SCAN+rVV10": -0.85, "CCSD(T) on a cluster": -0.81, "HSE06-D3(BJ)": -0.97, "rev-vdW-DF2": -0.78, "RPBE": -0.25, "ωB97M-V on a cluster": -0.87}], "agreement": {"margin": 0.03, "all methods but RPBE and CCSD(T) on a cluster and ωB97M-V on a cluster": {"on_each_member's_sign": {"agree": 3, "disagree": 0}, "on_each_pair's_order": {"agree": 2, "disagree": 0, "too_close_to_tell": 1}}, "all methods": {"on_each_member's_sign": {"agree": 2, "disagree": 1}, "on_each_pair's_order": {"agree": 2, "disagree": 1}}, "HSE06-D3(BJ) against r²SCAN+rVV10": {"on_each_member's_sign": {"agree": 3, "disagree": 0}, "on_each_pair's_order": {"agree": 3, "disagree": 0}, "mean_difference": -0.12, "mean_absolute_difference_as_percent_of_the_mean_size": 18.6, "mean_absolute_difference_in_changes_between_members_as_percent_of_their_mean_size": 3.6}, "rev-vdW-DF2 against r²SCAN+rVV10": {"on_each_member's_sign": {"agree": 3, "disagree": 0}, "on_each_pair's_order": {"agree": 2, "disagree": 0, "too_close_to_tell": 1}, "mean_difference": 0.03, "mean_absolute_difference_as_percent_of_the_mean_size": 6.7, "mean_absolute_difference_in_changes_between_members_as_percent_of_their_mean_size": 16.4}, "RPBE against r²SCAN+rVV10": {"on_each_member's_sign": {"agree": 2, "disagree": 1}, "on_each_pair's_order": {"agree": 2, "disagree": 1}, "mean_difference": 0.473, "mean_absolute_difference_as_percent_of_the_mean_size": 73.2, "mean_absolute_difference_in_changes_between_members_as_percent_of_their_mean_size": 41.8}, "CCSD(T) on a cluster against r²SCAN+rVV10": {"on_each_member's_sign": {"agree": 2, "disagree": 0}, "on_each_pair's_order": {"agree": 1, "disagree": 0}, "mean_difference": 0.045, "mean_absolute_difference_as_percent_of_the_mean_size": 5.5, "mean_absolute_difference_in_changes_between_members_as_percent_of_their_mean_size": 16.7}, "ωB97M-V on a cluster against r²SCAN+rVV10": {"on_each_member's_sign": {"agree": 2, "disagree": 0}, "on_each_pair's_order": {"agree": 0, "disagree": 0, "too_close_to_tell": 1}, "mean_difference": -0.04, "mean_absolute_difference_as_percent_of_the_mean_size": 4.9, "mean_absolute_difference_in_changes_between_members_as_percent_of_their_mean_size": 66.7}}}, {"quantity": "the reaction energy, in eV", "methods_and_checks": [{"for": ["(001)-2×1 with rebonded SB steps, at two neighbouring rebonded atoms at a step's foot (bare Si and bare Si)"], "about": "Plane-wave PAW DFT on slabs in the DFT code, with no zero-point terms. A learned potential proposed the structures, r²SCAN+rVV10 converged them, and any other method is a single point on those. This sort of step missed our check against measurements. Against 3 measured activation energies of hydrides' and HCl's sticking on Si(001) and Ge(001), with zero-point terms added and the lowest of our mechanisms for each, r²SCAN+rVV10 was off by 0.33 eV on average (98% of their mean size), and too low in each. On the same structures the error was 0.26 eV (77%) in HSE06-D3(BJ), 0.21 eV (62%) in rev-vdW-DF2, 0.19 eV (57%) in RPBE. An apparent activation energy of sticking is only a rough measure of the saddle's energy from the gas. RPBE has no dispersion term, so can put a state that dispersion binds, as it does a large adsorbed molecule, far too high. The methods' agreement is therefore also counted without it."}, {"for": ["(001)-2×1, at the two atoms of one dimer (bare Si and bare Si)", "(110), at two bonded surface atoms (bare Si and bare Si)"], "about": "Plane-wave PAW DFT on slabs in the DFT code, with no zero-point terms. A learned potential proposed the structures, r²SCAN+rVV10 converged them, and any other method is a single point on those. This sort of step missed our check against measurements. Against 3 measured activation energies of hydrides' and HCl's sticking on Si(001) and Ge(001), with zero-point terms added and the lowest of our mechanisms for each, r²SCAN+rVV10 was off by 0.33 eV on average (98% of their mean size), and too low in each. On the same structures the error was 0.26 eV (77%) in HSE06-D3(BJ), 0.21 eV (62%) in rev-vdW-DF2, 0.19 eV (57%) in RPBE. An apparent activation energy of sticking is only a rough measure of the saddle's energy from the gas. RPBE has no dispersion term, so can put a state that dispersion binds, as it does a large adsorbed molecule, far too high. The methods' agreement is therefore also counted without it. A value “on a cluster” is a hybrid's on the slab, corrected to the named method on a cluster that is cut from it, and so isn't independent of that hybrid's."}], "members": [{"member": "(001)-2×1 with rebonded SB steps, at two neighbouring rebonded atoms at a step's foot (bare Si and bare Si)", "r²SCAN+rVV10": -2.98, "HSE06-D3(BJ)": -3.07, "rev-vdW-DF2": -2.93, "RPBE": -2.55}, {"member": "(001)-2×1, at the two atoms of one dimer (bare Si and bare Si)", "r²SCAN+rVV10": -2.89, "CCSD(T) on a cluster": -2.88, "HSE06-D3(BJ)": -2.94, "rev-vdW-DF2": -2.65, "RPBE": -2.27, "ωB97M-V on a cluster": -2.96}, {"member": "(110), at two bonded surface atoms (bare Si and bare Si)", "r²SCAN+rVV10": -2.89, "CCSD(T) on a cluster": -2.92, "HSE06-D3(BJ)": -2.94, "rev-vdW-DF2": -2.63, "RPBE": -2.15, "ωB97M-V on a cluster": -2.94}], "agreement": {"margin": 0.03, "all methods but RPBE and CCSD(T) on a cluster and ωB97M-V on a cluster": {"on_each_member's_sign": {"agree": 3, "disagree": 0}, "on_each_pair's_order": {"agree": 2, "disagree": 0, "too_close_to_tell": 1}}, "all methods": {"on_each_member's_sign": {"agree": 3, "disagree": 0}, "on_each_pair's_order": {"agree": 2, "disagree": 1}}, "HSE06-D3(BJ) against r²SCAN+rVV10": {"on_each_member's_sign": {"agree": 3, "disagree": 0}, "on_each_pair's_order": {"agree": 2, "disagree": 0, "too_close_to_tell": 1}, "mean_difference": -0.0633, "mean_absolute_difference_as_percent_of_the_mean_size": 2.2, "mean_absolute_difference_in_changes_between_members_as_percent_of_their_mean_size": 44.4}, "rev-vdW-DF2 against r²SCAN+rVV10": {"on_each_member's_sign": {"agree": 3, "disagree": 0}, "on_each_pair's_order": {"agree": 2, "disagree": 0, "too_close_to_tell": 1}, "mean_difference": 0.183, "mean_absolute_difference_as_percent_of_the_mean_size": 6.3, "mean_absolute_difference_in_changes_between_members_as_percent_of_their_mean_size": 233.3}, "RPBE against r²SCAN+rVV10": {"on_each_member's_sign": {"agree": 3, "disagree": 0}, "on_each_pair's_order": {"agree": 2, "disagree": 0, "too_close_to_tell": 1}, "mean_difference": 0.597, "mean_absolute_difference_as_percent_of_the_mean_size": 20.4, "mean_absolute_difference_in_changes_between_members_as_percent_of_their_mean_size": 344.4}, "CCSD(T) on a cluster against r²SCAN+rVV10": {"on_each_member's_sign": {"agree": 2, "disagree": 0}, "on_each_pair's_order": {"agree": 0, "disagree": 0, "too_close_to_tell": 1}, "mean_difference": -0.01, "mean_absolute_difference_as_percent_of_the_mean_size": 0.7, "mean_absolute_difference_in_changes_between_members_as_percent_of_their_mean_size": null}, "ωB97M-V on a cluster against r²SCAN+rVV10": {"on_each_member's_sign": {"agree": 2, "disagree": 0}, "on_each_pair's_order": {"agree": 0, "disagree": 0, "too_close_to_tell": 1}, "mean_difference": -0.06, "mean_absolute_difference_as_percent_of_the_mean_size": 2.1, "mean_absolute_difference_in_changes_between_members_as_percent_of_their_mean_size": null}}}]}